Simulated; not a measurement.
{"material": "amorphous B₅₉Li₂₅Y₁₆ oxide", "family": "silicate glasses and oxynitrides", "design": {"base": "B", "second": "Y", "second_percent": 16, "third": "Li", "third_percent": 25, "fourth": null, "fourth_percent": 0, "nitrogen": 0}, "nominal_atomic_percent": {"B": 26.22, "Li": 11.11, "O": 55.56, "Y": 7.11}, "method": "One cell of this glass, which learned potentials quenched from the melt and DFT then relaxed. One cell's values scatter about the glass's. Springs kept the hot anions from pairing. So fast a quench leaves more disorder than a real glass has, and the composition may really crystallise or unmix. VASP then calculated the cells in r²SCAN+rVV10 at one k-point, without spin. A cell counts as relaxed if no force is over 0.15 eV/Å. A learned potential proposes how the ions follow a strain or a field, and directions in which it slides are pinned. That can leave one cell's modulus a fifth too high. The moduli are Voigt's averages, an upper bound. Neighbours are counted within 1.32 times the cation's usual distance to its three nearest anions, and their means are over the cations. The mean bond length averages each kind of bond's median. The formation energy is from the elements' crystals and molecules, whose runs had their own cutoff and k-meshes, with no correction. The electrons' responses are plain r²SCAN's. The spectrum is of independent electrons on a finer mesh, with the empty bands raised by HSE06's shift. Tauc's line is fitted where α is 30,000 to 200,000 per cm, and no gap is given where it ends well below the cells' lowest transitions. The index is at 633 nm, from ε∞ in a finite field, with that spectrum's dispersion.", "check_against_measurements": {"summary": "Against measurements on dense films and bulk glasses of oxides and oxynitrides, this method's mean error, and its root-mean-square error in a change, were: density 1% low and 5% (45 cases); Young's modulus 18% low and 21% (29 cases); index 1% high and 3% (34 cases); dielectric constant κ 3% low and 37% (76 cases); Tauc gap 13% low and 23% (31 cases, and 1 with no value). Over amorphous materials of all sorts, they were 1% high and 2% for 50 bond lengths, and 1% high and 13% for 53 coordination numbers. No formation energy or thermal conductivity was compared.", "properties": {"density": {"bar": "met", "least_change_taken_as_resolved": "12%"}, "Young's modulus": {"bar": "missed, with an error in a change of 21% (23% among films), against a bar of 11% and 64% for predicting no change", "least_change_taken_as_resolved": "26%"}, "refractive index": {"bar": "missed, with an error in a change of 4.1% among films, against a bar of 3.5% and 19% for predicting no change", "least_change_taken_as_resolved": "7%"}, "dielectric constant κ": {"bar": "missed, with an error in a change of 37% (45% among films), against a bar of 15% and 90% for predicting no change", "least_change_taken_as_resolved": "57%"}, "Tauc gap": {"bar": "missed, with an error in a change of 23%, against a bar of 9% and 39% for predicting no change", "least_change_taken_as_resolved": "26%"}, "mean bond length": {"bar": "missed, with an error in a change of 2.7% among films, against a bar of 2% and 22% for predicting no change", "least_change_taken_as_resolved": "4%"}, "mean coordination number": {"bar": "missed, with an error in a change of 13% (15% among films), against a bar of 10% and 69% for predicting no change", "least_change_taken_as_resolved": "17%"}}}, "atoms_in_the_cell": {"B": 26, "Li": 11, "O": 55, "Y": 7}, "density_g_per_cm3": 3.049, "youngs_modulus_gpa": 79.245, "mean_coordination": 4.091, "mean_bond_length_angstrom": 1.801, "formation_energy_ev_per_atom": -2.806, "static_dielectric_constant": 8.221, "refractive_index": 1.674, "tauc_gap_ev": 6.869, "bulk_modulus_gpa": 74.556, "shear_modulus_gpa": 29.952, "electronic_dielectric_constant": 2.761, "hse06_gap_between_levels_at_gamma_ev": 6.74, "failures": [], "structure_from_the_learned_potential": {"cubic_cell_side_angstrom": 10.056, "positions_angstrom": {"B": [[5.353, 5.019, 9.863], [8.948, 4.687, 2.244], [7.803, 2.268, 8.948], [8.534, 6.606, 0.79], [4.715, 2.633, 9.73], [2.106, 9.979, 9.9], [8.472, 7.754, 7.097], [3.718, 5.219, 2.952], [7.497, 5.57, 5.994], [1.048, 2.015, 0.49], [4.961, 5.667, 6.019], [6.561, 1.559, 4.879], [0.631, 0.94, 6.67], [8.091, 9.311, 2.838], [1.193, 5.696, 2.625], [9.059, 4.051, 4.674], [1.473, 7.452, 4.336], [1.856, 5.954, 0.197], [1.108, 3.946, 9.05], [8.379, 1.806, 6.556], [3.228, 8.931, 3.303], [8.002, 7.68, 4.742], [7.678, 4.437, 0.145], [2.367, 1.769, 5.046], [4.351, 8.072, 5.484], [6.414, 8.958, 1.042]], "Li": [[3.599, 5.38, 8.411], [4.568, 0.775, 4.183], [1.22, 3.228, 3.002], [4.416, 0.58, 0.114], [4.539, 2.897, 6.793], [5.223, 2.912, 2.589], [3.178, 1.345, 1.972], [0.905, 0.354, 3.638], [9.29, 5.607, 8.02], [6.852, 6.861, 8.661], [0.536, 8.184, 1.665]], "O": [[0.292, 4.697, 2.251], [2.225, 1.247, 0.26], [7.583, 8.29, 3.576], [3.589, 9.407, 2.102], [4.132, 8.885, 4.356], [0.644, 2.703, 9.407], [7.517, 8.684, 7.835], [7.517, 6.405, 4.774], [1.026, 9.242, 0.144], [4.709, 2.211, 0.956], [4.202, 8.57, 6.736], [9.194, 10.017, 3.057], [3.824, 5.221, 6.586], [2.382, 4.964, 3.249], [8.655, 8.281, 5.734], [0.264, 3.577, 4.643], [7.887, 1.738, 5.292], [1.416, 0.824, 5.53], [6.103, 7.728, 1.476], [8.464, 3.833, 1.156], [0.765, 0.065, 7.675], [6.143, 5.004, 6.148], [8.392, 6.045, 2.061], [6.322, 4.747, 0.76], [7.287, 9.774, 1.763], [4.075, 6.323, 2.224], [6.328, 1.694, 3.547], [1.897, 8.552, 3.545], [4.553, 4.001, 9.392], [5.153, 6.239, 9.317], [7.548, 1.669, 7.663], [8.9, 7.873, 0.65], [1.861, 7.207, 5.602], [8.52, 4.538, 5.841], [4.823, 1.79, 8.652], [0.473, 1.959, 1.688], [2.401, 6.723, 9.259], [5.791, 9.388, 9.961], [5.596, 1.161, 5.763], [8.315, 4.072, 3.461], [7.554, 3.595, 9.033], [1.764, 4.602, 0.036], [8.259, 5.755, 9.78], [0.664, 6.575, 3.672], [8.159, 1.404, 9.92], [1.582, 6.527, 1.417], [4.909, 6.841, 5.194], [2.743, 1.552, 3.759], [9.712, 1.897, 6.751], [0.946, 4.541, 7.851], [4.729, 4.459, 3.427], [9.744, 7.683, 7.824], [7.822, 6.426, 7.115], [2.818, 2.744, 5.861], [3.171, 9.427, 9.225]], "Y": [[9.123, 9.448, 9.185], [1.877, 8.199, 7.624], [8.27, 1.852, 2.134], [6.258, 6.074, 2.922], [1.773, 4.676, 5.794], [5.699, 10.043, 7.693], [4.046, 7.758, 0.548]]}}, "structure_relaxed_by_dft": {"cubic_cell_side_angstrom": 10.042, "positions_angstrom": {"B": [[5.342, 5.033, 9.835], [8.925, 4.673, 2.25], [7.785, 2.264, 8.938], [8.527, 6.603, 0.801], [4.699, 2.651, 9.715], [2.119, 9.978, 9.872], [8.469, 7.731, 7.089], [3.703, 5.228, 2.957], [7.495, 5.534, 5.994], [1.048, 2.018, 0.481], [4.955, 5.635, 5.997], [6.553, 1.554, 4.865], [0.642, 0.935, 6.675], [8.099, 9.28, 2.834], [1.17, 5.694, 2.632], [9.048, 4.011, 4.672], [1.454, 7.449, 4.335], [1.839, 5.948, 0.21], [1.087, 3.946, 9.036], [8.377, 1.804, 6.543], [3.22, 8.919, 3.285], [8.011, 7.646, 4.736], [7.666, 4.435, 0.139], [2.364, 1.766, 5.046], [4.345, 8.048, 5.465], [6.417, 8.951, 1.044]], "Li": [[3.592, 5.381, 8.388], [4.576, 0.76, 4.151], [1.249, 3.213, 2.994], [4.421, 0.591, 0.126], [4.52, 2.951, 6.756], [5.211, 2.928, 2.598], [3.172, 1.35, 1.963], [0.913, 0.352, 3.645], [9.286, 5.618, 8.037], [6.847, 6.872, 8.645], [0.542, 8.214, 1.677]], "O": [[0.282, 4.682, 2.262], [2.232, 1.263, 0.236], [7.582, 8.263, 3.575], [3.579, 9.41, 2.084], [4.128, 8.857, 4.334], [0.624, 2.702, 9.387], [7.512, 8.667, 7.818], [7.525, 6.37, 4.77], [1.037, 9.24, 0.138], [4.69, 2.233, 0.96], [4.195, 8.546, 6.719], [9.21, 9.979, 3.044], [3.81, 5.194, 6.561], [2.367, 4.977, 3.262], [8.669, 8.253, 5.724], [0.268, 3.53, 4.626], [7.885, 1.72, 5.276], [1.438, 0.801, 5.543], [6.102, 7.715, 1.474], [8.437, 3.822, 1.16], [0.764, 0.058, 7.684], [6.137, 4.969, 6.137], [8.38, 6.037, 2.072], [6.308, 4.76, 0.752], [7.285, 9.763, 1.773], [4.06, 6.324, 2.212], [6.316, 1.7, 3.532], [1.886, 8.538, 3.526], [4.529, 4.017, 9.376], [5.151, 6.253, 9.277], [7.547, 1.663, 7.652], [8.882, 7.878, 0.667], [1.86, 7.211, 5.598], [8.526, 4.501, 5.847], [4.824, 1.801, 8.642], [0.484, 1.949, 1.688], [2.404, 6.711, 9.261], [5.798, 9.383, 9.946], [5.583, 1.159, 5.748], [8.292, 4.048, 3.465], [7.537, 3.594, 9.016], [1.737, 4.594, 0.048], [8.265, 5.75, 9.772], [0.633, 6.566, 3.689], [8.139, 1.402, 9.919], [1.548, 6.527, 1.425], [4.91, 6.814, 5.176], [2.742, 1.548, 3.755], [9.71, 1.896, 6.739], [0.925, 4.558, 7.841], [4.718, 4.47, 3.439], [9.74, 7.649, 7.825], [7.816, 6.398, 7.108], [2.788, 2.757, 5.859], [3.189, 9.419, 9.199]], "Y": [[9.111, 9.435, 9.172], [1.879, 8.183, 7.623], [8.267, 1.845, 2.14], [6.25, 6.072, 2.926], [1.736, 4.685, 5.782], [5.668, 10.034, 7.684], [4.049, 7.756, 0.539]]}}, "run_times": ["melt and quench on the learned potential PET-MAD-S 1.6 (with VASP's single points, to correct its pressure), 6 runs (99 atoms): 3,677 to 9,849 s each on 4 vCPUs (AMD EPYC, Intel Xeon).", "r²SCAN+rVV10 relaxation in VASP, 6 runs (99 atoms): 285 to 474 s each on 16 vCPUs (AMD EPYC, Intel Xeon).", "r²SCAN response to a field in VASP, 4 runs (99 atoms): 667 to 1,042 s each on 16 vCPUs (AMD EPYC, Intel Xeon).", "r²SCAN+rVV10 force constants in VASP, 4 runs (99 atoms): 358 to 979 s each on 16 vCPUs (AMD EPYC, Intel Xeon).", "r²SCAN+rVV10 elastic constants in VASP, 6 runs (99 atoms): 725 to 1,214 s each on 16 vCPUs (AMD EPYC, Intel Xeon).", "HSE06 levels in VASP, 4 runs (99 atoms): 133 to 229 s each on 16 vCPUs (AMD EPYC, Intel Xeon).", "r²SCAN optical spectrum in VASP, 4 runs (99 atoms): 317 to 560 s each on 16 vCPUs (AMD EPYC, Intel Xeon)."]}